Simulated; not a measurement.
{"formula": "BaPt2Au", "space_group": "R-3m", "property": "relaxed structure and formation energy", "method": {"name": "r²SCAN", "program": "our DFT code", "known_error": "On alloys and other crystals with few anions or none in our tests, it missed measured formation enthalpies by 0.05 eV per atom and volumes by 1.5% on average. Its competing phases and elements may have used any of our builds. Put on one zero, their energies agreed within 0.13 meV per atom in nine of ten, but about one magnetic run in fifty ended in another state."}, "notes": ["A learned potential took the relaxation's first steps, and DFT finished it. No distortion of lower symmetry was looked for, except any that an order of spins or orbitals brings, so the crystal may be unstable against one.", "The values with spin–orbit coupling rest on a further run, with no atom moved. All the others leave it out. In our tests on six compounds, our DFT code and VASP differed by 0.01 eV per atom on average in the coupling's effect on the formation energy.", "The hull is built from a list of measured and predicted phases of these elements, in the same method. Most of those were relaxed by a learned potential and then loosely by DFT, which in a few left the potential's cell as it was.", "In our tests the cohesive energies of 22 transition metals missed by 0.4 eV per atom on average, and a compound carries its elements' errors in proportion.", "The states at the Fermi level are averaged over about 0.1 eV.", "The formation energy is relative to bcc Ba, fcc Pt and fcc Au.", "Our list of phases has no other structure of this formula, so none was compared."], "values": {"formation_energy_eV_per_atom": -0.639, "energy_above_hull_meV_per_atom": 71, "cohesive_energy_eV_per_atom": 4.84, "band_gap_eV": 0.0, "states_at_fermi_level_per_eV_per_atom": 0.52, "unenhanced_sommerfeld_coefficient_mJ_per_K2_per_mol_of_atoms": 1.23, "density_g_per_cm3": 11.82, "volume_Å3_per_atom": 25.44, "magnetic_order": "none", "formation_energy_with_spin_orbit_eV_per_atom": -0.619, "band_gap_with_spin_orbit_eV": 0.0, "states_at_fermi_level_with_spin_orbit_per_eV_per_atom": 0.54, "dimensions_of_bonding": 3, "is_polar": false, "nearest_neighbours_Å": {"Pt–Au": 2.7, "Ba–Pt": 2.95}, "neighbours": {"Ba": "8 Pt (2 at 2.95 and 6 at 3.64 Å, the nearest two 180° apart) and 6 Au at 3.81 Å", "Pt": "3 Au at 2.70 Å, 3 Pt at 2.74 Å and 4 Ba (1 at 2.95 and 3 at 3.64 Å)", "Au": "6 Pt at 2.70 Å and 6 Ba at 3.81 Å [distorted icosahedron]"}, "lowest_mixture_of_other_formulas": [{"formula": "Ba2Pt5Au5", "space_group": "Pmmm", "share_of_atoms": 0.5, "formation_energy_eV_per_atom": -0.563, "structure_is_from": "Alexandria"}, {"formula": "BaPt2", "space_group": "Fd-3m", "share_of_atoms": 0.438, "formation_energy_eV_per_atom": -0.863, "structure_is_from": "the Materials Project"}, {"formula": "BaAu2", "space_group": "P6/mmm", "share_of_atoms": 0.062, "formation_energy_eV_per_atom": -0.816, "structure_is_from": "the Materials Project"}], "energy_above_that_mixture_meV_per_atom": 71}, "structure": {"cell": {"a": 4.664, "c": 16.206}, "sites": [["Ba", "3a", 0, 0, 0], ["Pt", "6c", 0, 0, 0.1818], ["Au", "3b", 0, 0, 0.5]], "relaxed_in": "r²SCAN", "before_relaxation": {"source": "a calculated one from the Alexandria database", "space_group": "R-3m", "cell": {"a": 4.704, "c": 16.392}, "sites": [["Ba", "3a", 0, 0, 0], ["Pt", "6c", 0, 0, 0.1839], ["Au", "3b", 0, 0, 0.5]]}}, "notes_on_the_results": {"notes": ["No lower state came from starting with parallel spins."]}, "run_times": {"relaxation_and_ground_state": ["The learned potential PET-MAD, first guess at the structure, which DFT may not use (4 atoms): 12 s on 4 vCPUs (AMD EPYC).", "Our DFT code, r²SCAN single point, 4 runs (4 atoms): from 6 s (320 k-points, light settings) to 11 s (320 k-points, spin-polarised, light settings) on 4 vCPUs (Intel Xeon), summing to 35 s.", "Our DFT code, r²SCAN relaxation (4 atoms, 448 k-points, 5 steps): 13 s on 4 vCPUs (Intel Xeon).", "Our DFT code, r²SCAN relaxation (4 atoms, 1,960 k-points, 6 steps): 16 s on 16 vCPUs (Intel Xeon).", "Our DFT code, r²SCAN single point with band energies (4 atoms, 500 k-points, bands at 208 k-points): 18 s on 4 vCPUs (Intel Xeon).", "Our DFT code, r²SCAN single point with density of states (4 atoms, 1,600 k-points): 24 s on 4 vCPUs (Intel Xeon).", "Our DFT code, r²SCAN+SOC single point with density of states (4 atoms, 1,600 k-points): 36 s on 16 vCPUs (Intel Xeon).", "Together these used 21 vCPU-minutes."]}}